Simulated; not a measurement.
{"formula": "Ti6CN2", "space_group": "P4_2/mnm", "property": "vacancy", "of": {"defect": "Ti vacancy", "site": ["Ti", "8j", 0.2972, 0.2972, 0.3302], "charge": 0}, "method": {"name": "r²SCAN supercell, relaxed in a fixed cell", "program": "dft", "known_error": "In 25 pure metals the vacancy's energy was 0.3 eV from the measured one on average and up to 1.1 eV off; no alloy or metallic compound was checked, and of magnetic compounds only two oxides, whose O vacancies were 0.3 and 0.9 eV too high."}, "notes": ["It is in a supercell of 72 atoms that repeats every 9.9 Å.", "In the compound the chemical potential of Ti is at most its element's, and wherever it is lower, the vacancy costs less by as much.", "An element's sites are numbered in the order in which the structure lists them."], "structure": {"cell": {"a": 4.958, "c": 9.179}, "sites": [["Ti", "4f", 0.2983, 0.2983, 0], ["Ti", "8j", 0.2972, 0.2972, 0.3302], ["C", "2a", 0, 0, 0], ["N", "4e", 0, 0, 0.3344]], "relaxed_in": "r²SCAN", "starting_structure": "a calculated one from the Alexandria database"}, "values": {"formation_energy_with_its_atom_put_in_its_element_eV": 4.24, "the_same_with_no_atom_moved_eV": 4.65, "element_as": "ω-Ti (space group P6/mmm, lower in r²SCAN than its usual form)", "change_of_net_moment_muB": 0.0}, "ground_state": {"method": "r²SCAN", "program": "dft", "energy_above_hull_meV_per_atom": 0, "magnetic_order": "none"}, "notes_on_the_results": {"notes": ["Of the sites that DFT relaxed, the cheapest is Ti2.", "Relaxing moves the nearest atoms: 2 N by 0.03 Å outwards on average; 1 C by 0.02 Å inwards.", "A learned potential (PET-OMat) gave DFT its first guesses, and found no other low minimum by pushing the atoms around this vacancy. Also relaxed: Ti1, 0.08 eV higher (its largest move is Ti's 0.11 Å)."]}, "run_times": {"this_property": ["The learned potential PET-OMat, relaxations of a supercell with a vacancy (71 atoms, 2 defect positions): 30 s on 16 vCPUs (Intel Xeon).", "r²SCAN relaxation in a fixed cell, 2 runs (71 atoms, 16 k-points, 5 steps): 75 s to 1.8 min each on 4 vCPUs (Intel Xeon 6975P-C).", "r²SCAN relaxation in a fixed cell (72 atoms, 16 k-points, 5 steps): 5 s on one H100 GPU.", "r²SCAN single point, 8 runs: from 10 s (18 atoms, 64 k-points) to 5.8 min (71 atoms, 16 k-points, spin-polarised) on 4 vCPUs, summing to 17 min.", "r²SCAN single point (71 atoms, 200 k-points): 10 s on one H100 GPU.", "r²SCAN single point (71 atoms, 200 k-points): 4.2 min on 16 vCPUs (Intel Xeon).", "Together these used 2.6 vCPU-hours and 15 s of an H100.", "Its runs, timed or not, include those on the perfect crystal, but not any shared ones behind its element's energy."]}}